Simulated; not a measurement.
{"formula": "BaAg2SiSe4", "space_group": "I222", "property": "Seebeck coefficient against doping and temperature", "of": {"carriers": "holes"}, "method": {"name": "Boltzmann equation at a constant relaxation time, on r²SCAN's bands with spin–orbit coupling and without rVV10", "program": "The DFT code and BoltzTraP2 26.3.1", "known_error": "In our tests on 18 doped crystals with gaps under 1 eV in r²SCAN, it missed 76 measured coefficients by 24 μV/K in the median, and nine in ten by under 100."}, "notes": ["BoltzTraP2 interpolated the bands from 169 k-points that symmetry leaves distinct, and misses further points near the edges by about 1 meV.", "Each mass is that of one parabolic band with as many holes and the same conductivity or Seebeck coefficient. Those are of the holes alone, and count the undoped crystal's own among them.", "The values without an axis are for grains of all orientations side by side.", "While one sign of carrier conducts, the coefficient depends on how the relaxation time changes with energy, and not on its length. The second set of values has scattering in proportion to the density of states, which in doped crystals missed measurements by more, nearly always falling short, and sometimes had the wrong sign.", "The highest power factor is sought among the dopings of 10¹⁷ to 10²¹ per cm³ that give the coefficient the carriers' own sign, and leave the Fermi level within 0.5 eV of the gap.", "Doping only moves the Fermi level in the static crystal's bands, which is crude at 10²¹ per cm³. Phonon drag and polarons are left out, and whether the crystal can be so doped or so heated isn't calculated.", "The remaining notes are on the crystal's structure and ground state.", "r²SCAN+rVV10 puts Cu's and Ag's filled d levels too high, so such a compound's gap is typically 0.6 to 1.1 eV too narrow, and can close."], "caution": "Some of these results are doubtful; see the notes after them.", "values": {"net_doping_per_cm3": [1e+18, 1e+19, 1e+20, 1e+21], "seebeck_coefficient_microvolt_per_K": {"300 K": [369, 182, 54, null], "600 K": [460, 266, 103, null], "900 K": [451, 319, 143, null]}, "seebeck_coefficient_with_scattering_by_density_of_states_microvolt_per_K": {"300 K": [318, 139, 29, null], "600 K": [407, 216, 62, null], "900 K": [365, 263, 91, null]}, "seebeck_coefficient_by_axis_microvolt_per_K": {"a": {"300 K": [369, 182, 55, null], "600 K": [460, 267, 104, null], "900 K": [442, 320, 145, null]}, "b": {"300 K": [369, 183, 55, null], "600 K": [461, 267, 103, null], "900 K": [459, 319, 142, null]}, "c": {"300 K": [368, 181, 53, null], "600 K": [459, 265, 102, null], "900 K": [453, 318, 143, null]}}, "conductivity_over_relaxation_time_1e18_per_ohm_m_s": {"300 K": [0.074, 0.73, 6.6, null], "600 K": [0.07, 0.69, 6.4, null], "900 K": [0.072, 0.66, 6.1, null]}, "conductivity_over_relaxation_time_by_axis_1e18_per_ohm_m_s": {"a": {"300 K": [0.091, 0.9, 8.1, null], "600 K": [0.086, 0.85, 7.8, null], "900 K": [0.089, 0.81, 7.5, null]}, "b": {"300 K": [0.082, 0.81, 7.3, null], "600 K": [0.078, 0.77, 7.1, null], "900 K": [0.079, 0.73, 6.8, null]}, "c": {"300 K": [0.05, 0.49, 4.4, null], "600 K": [0.047, 0.46, 4.2, null], "900 K": [0.048, 0.44, 4.0, null]}}, "undoped_seebeck_coefficient_microvolt_per_K": {"600 K": -163, "900 K": -106}, "undoped_seebeck_coefficient_with_scattering_by_density_of_states_microvolt_per_K": {"600 K": -360, "900 K": -214}, "undoped_seebeck_coefficient_by_axis_microvolt_per_K": {"a": {"600 K": -227, "900 K": -150}, "b": {"600 K": -104, "900 K": -56}, "c": {"600 K": -122, "900 K": -93}}, "undoped_conductivity_over_relaxation_time_1e18_per_ohm_m_s": {"600 K": 0.0015, "900 K": 0.031}, "undoped_conductivity_over_relaxation_time_by_axis_1e18_per_ohm_m_s": {"a": {"600 K": 0.002, "900 K": 0.042}, "b": {"600 K": 0.0015, "900 K": 0.032}, "c": {"600 K": 0.00093, "900 K": 0.02}}, "undoped_carriers_of_each_sign_per_cm3": {"600 K": 8100000000000000.0, "900 K": 1.9e+17}, "fermi_level_below_the_valence_band_top_eV": {"300 K": [-0.04, 0.03, 0.19, null], "600 K": [-0.15, -0.02, 0.18, null], "900 K": [-0.27, -0.09, 0.15, null]}, "conductivity_mass_in_electron_masses": {"300 K": [0.38, 0.39, 0.43, null], "600 K": [0.4, 0.41, 0.44, null], "900 K": [0.43, 0.43, 0.46, null]}, "seebeck_mass_in_electron_masses": {"300 K": [0.38, 0.38, 0.4, null], "600 K": [0.39, 0.39, 0.4, null], "900 K": [0.4, 0.4, 0.41, null]}, "highest_power_factor_over_relaxation_time_1e10_W_per_m_K2_s": {"300 K": 2.6, "600 K": 7.0, "900 K": 13}, "doping_at_that_power_factor_per_cm3": {"300 K": 2e+19, "600 K": 6e+19, "900 K": 1e+20}, "seebeck_coefficient_at_that_power_factor_microvolt_per_K": {"300 K": 129, "600 K": 135, "900 K": 138}, "gap_of_these_bands_eV": 0.76}, "structure": {"cell": {"a": 7.004, "b": 7.204, "c": 8.172}, "sites": [["Ag", "4i", 0, 0, 0.3116], ["Ba", "2b", 0.5, 0, 0], ["Si", "2d", 0, 0.5, 0], ["Se", "8k", 0.1869, 0.3115, 0.8436]], "relaxed_in": "r²SCAN+rVV10", "starting_structure": "a calculated one, made by putting other elements into a structure from the Materials Project or the Crystallography Open Database and relaxing it with the learned potential PET-OMat"}, "ground_state": {"method": "r²SCAN+rVV10", "program": "dft", "energy_above_hull_meV_per_atom": 0, "magnetic_order": "none"}, "notes_on_the_results": {"notes": ["The undoped crystal's own electrons and holes change the coefficient by 10 μV/K or more up to 10¹⁸ per cm³ at 900 K, and the second set's often at heavier doping and lower temperature too. Those values hang on the gap, and on giving electrons and holes the same relaxation time. r²SCAN usually makes a gap too narrow. HSE06 gives these bands a gap of 1.23 eV.", "The bands have a gap of 0.76 eV, against a gap of 0.76 eV without spin–orbit coupling.", "Within 0.3 eV of their top, the valence bands have maxima at the zone-boundary point k = (0, 0, 1) (one valley). Here k is in the reciprocal axes of the conventional cell. Valleys with a barrier of under 15 meV between them count as one.", "The undoped values hang on the gap, and the coefficient above all on the assumption that electrons and holes have the same relaxation time. At 600 K they hold only for a perfect crystal, since a real one's defects can outnumber so few carriers. At 300 K the gap is too wide for the sums to give them.", "A null Seebeck coefficient at one doping is where the Fermi level would lie over 0.5 eV beyond the gap, which wasn't calculated."]}, "run_times": {"this_property": ["r²SCAN single point, 2 runs (8 atoms): 10 s (4×4×4 k-mesh) and 18 s (192 k-points) on 4 vCPUs (AMD EPYC).", "r²SCAN single point with band energies, 2 runs (8 atoms, 108 k-points): 11 s (bands at 8 k-points) and 34 s (bands at 102 k-points) on 4 vCPUs (AMD EPYC).", "r²SCAN+SOC single point with band energies, 4 runs (8 atoms, 96 k-points): from 22 s (bands at 25 k-points) to 53 s (bands at 78 k-points) on 16 vCPUs (Intel Xeon), summing to 2.5 min.", "BoltzTraP2, band interpolation and Boltzmann transport (8 atoms, 6 bands, 169 irreducible k-points): 8 s on 4 vCPUs (AMD EPYC).", "BoltzTraP2, band interpolation and search for valleys (8 atoms, 6 bands, 169 irreducible k-points): 9 s on 4 vCPUs (AMD EPYC).", "Together these used 46 vCPU-minutes."]}}